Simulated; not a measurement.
{"formula": "FeAu2InO6", "space_group": "C2/c", "property": "band gap and magnetic moments under pressure", "method": {"name": "r²SCAN+U (U = 2.5 eV on Fe), from cells of slightly less and more volume with the shape and atoms relaxed, at 0 K", "program": "dft", "known_error": "In our tests of r²SCAN on nine mostly stiff crystals without moments, the gap's dE/d ln V was on average 1.0 eV from the measured one and its dE/dP 7 meV per GPa, though a soft crystal's error per GPa can be many times that, and those tests say nothing of a magnet's slopes."}, "notes": ["The slopes leave out spin–orbit coupling, which can change them.", "The remaining notes are on the crystal's structure and ground state.", "In our tests on oxides, the gap in r²SCAN with a U missed measured ones by 0.5 eV on average, and was about as often too wide as too narrow.", "r²SCAN+U can choose the wrong magnetic order, or give one to a crystal that really has none."], "caution": "Some of these results are doubtful; see the notes after them.", "values": {"gap_slope_with_pressure_meV_per_GPa": null, "gap_slope_with_log_volume_eV": null, "least_direct_gap_slope_with_log_volume_eV": null, "log_moment_slope_with_log_volume": 0.1, "hydrostatic_bulk_modulus_GPa": 156}, "structure": {"cell": {"a": 12.034, "b": 7.229, "c": 5.815, "beta": 106.51}, "sites": [["Fe", "4e", 0, 0.1124, 0.25], ["Au", "8f", 0.2466, 0.3712, 0.2557], ["In", "4e", 0, 0.6308, 0.25], ["O", "8f", 0.0743, 0.3303, 0.131], ["O", "8f", 0.0858, 0.0784, 0.6153], ["O", "8f", 0.185, 0.3769, 0.7635]], "relaxed_in": "r²SCAN+U (U = 2.5 eV on Fe)", "starting_structure": "a calculated one from the Alexandria database"}, "ground_state": {"method": "r²SCAN+U", "program": "dft", "energy_above_hull_meV_per_atom": 70, "band_gap_eV": 1.19, "band_gap_with_spin_orbit_eV": 1.16, "magnetic_order": "antiferromagnetic"}, "notes_on_the_results": {"notes": ["With 2% less and more volume (steps of 0.02 in ln V), and the shape and atoms relaxed, in the same magnetic order, the pressure changes by +3.25 and −3.01 GPa, which is a bulk modulus of 156 GPa. Each 1% of volume changes a by 0.14%, b by 0.14% and c by 0.76%, and the angles too.", "The r²SCAN+U gap changes by +43 meV when squeezed and by −30 meV when stretched. Those make no single slope. The squeezed side alone gives a dE/d ln V of −2.13 eV and the stretched side −1.50, and neither counts as a result.", "The least direct gap changes by +40 meV when squeezed and by −29 meV when stretched. Those make no single slope. The squeezed side alone gives a dE/d ln V of −2.02 eV and the stretched side −1.44, and neither counts as a result.", "The integral of the spin density's size, which is 0.47 μB per atom, changes by −0.19% when squeezed and by +0.21% when stretched, so d ln m/d ln V is 0.10."]}, "run_times": {"this_property": ["r²SCAN+U relaxation in a fixed cell, 9 runs (20 atoms, 150 k-points, spin-polarised): from 53 s (3 steps) to 3.0 min (4 steps) on 16 vCPUs, summing to 15 min.", "r²SCAN+U single point with band energies, 3 runs (20 atoms, 150 k-points, spin-polarised): from 28 s (bands at 47 k-points) to 33 s (bands at 61 k-points) on 16 vCPUs (AMD EPYC), summing to 92 s.", "Together these used 4.3 vCPU-hours."]}}